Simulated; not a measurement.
{"formula": "TlBi2", "space_group": "P6/mmm", "property": "Bader charges", "method": {"name": "r²SCAN+rVV10, with Bader's analysis of the density", "program": "our DFT code", "known_error": "In our tests on over 100 crystals, our DFT code's and VASP's mean charges of an element differed by 0.01 e in the median, and by about 0.3 e at most, in perchlorates, where our DFT code's match a calculation with all the electrons."}, "notes": ["A Bader charge is not an oxidation state: in a salt it's usually smaller, and in an alloy it also counts how the atoms share the space.", "Our own script averages the atoms' charges, and gives any maximum of the density on a bond between two like atoms of a non-metal or metalloid to those atoms.", "Electrons between the atoms, as in an electride, count as an atom's unless the density has a maximum there.", "The values leave out spin–orbit coupling."], "structure": {"cell": {"a": 5.666, "c": 3.369}, "sites": [["Tl", "1a", 0, 0, 0], ["Bi", "2d", "1/3", "2/3", 0.5]], "relaxed_in": "r²SCAN+rVV10", "starting_structure": "a calculated one from the Materials Project"}, "values": {"mean_charges_e": {"Tl": 0.13, "Bi": -0.07}, "mean_basin_volumes_Å3": {"Tl": 28.9, "Bi": 32.4}}, "ground_state": {"method": "r²SCAN+rVV10", "program": "our DFT code", "energy_above_hull_meV_per_atom": 18, "magnetic_order": "none"}, "run_times": {"this_property": ["Our DFT code, r²SCAN+rVV10 single point with Bader charges (3 atoms, 2,880 k-points): 12 s on 4 vCPUs (AMD EPYC)."]}}